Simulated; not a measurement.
{"material": "amorphous B₁O₀.₉₁N₀.₃₉ on 4H-SiC", "family": "amorphous insulators on GaN and silicon carbide", "design": {"channel": "4H-SiC", "host": "B", "guest": null, "share": 0.4, "nitrogen": 0.3}, "what": "one cell of amorphous B₁O₀.₉₁N₀.₃₉", "formula": "B59N23O54", "method": "Quenched from the melt with the learned potential PET-MAD, which also gave the vibrations, and relaxed with its cell in r²SCAN (our DFT code). The gap with vibrations is from one snapshot, so its difference from the gap at rest is noisy. A gap is at Γ. It passes over one filled level for every 20 anions, and up to as many empty ones that are spread over fewer than ten atoms. The optical permittivity is from r²SCAN in VASP.", "check_against_measurements": {"summary": "Barriers for holes were compared with 18 photoemission values from three groups, mostly of simple oxides on GaN. A change of insulator within one group's values was 0.63 eV off, against 1.03 eV for predicting no change, but among the metal oxides alone it was hardly better than predicting no change. Barriers for electrons failed the same check (1.6 eV off, no better than no change), and oxynitrides, the interface's own dipole and the other properties are unchecked.", "properties": {"barrier for holes": {"bar": "missed, with an error in a change of 0.63 eV, where 0.5 was allowed and predicting no change gives 1.03", "least_change_taken_as_resolved": "0.65 eV"}}, "failed": {"barrier for electrons": "an error in a change of 1.63 eV, against a bar of 0.50 and 1.60 for predicting no change"}}, "known_limit": "Against 12 measured cases on GaN and SiC, ten of this method's conduction edges were within about 0.8 eV, as often high as low. MgO's was about 3 eV too low, and that of an oxide of Al and Ti 1.5 eV too high. So a change in the barrier for electrons between insulators was no better than predicting none.", "caveats": ["By our own rule, a cell is partly crystallised if its cations' strongest Bragg peak is over half a perfect crystal's. Glassy ones have 0.15 to 0.4 of it, and some lie between.", "The hybrid's gaps of these glasses can miss those of real films by about 2 eV either way. Silica's is 9.9 eV against a measured 8.9 (Afanas'ev and Stesmans, 2000), and MgO's barriers on GaN are 2.3 eV for holes and 0.1 for electrons, against a measured 1.2 and 2.8 (Supardan and colleagues, 2019)."], "quench_ps": 14.1, "partly_crystallised": false, "density_g_cm3": 1.669, "optical_permittivity_zz": 2.276, "gap_ev": {"r2scan": 5.139, "hse06": 6.02, "dielectric_dependent_pbe0": 8.578, "dielectric_dependent_pbe0_with_vibrations": 8.174}, "cations": {"B": {"anions_around": 2.932, "median_bond_angstrom": 1.377}}, "largest_force_left_ev_angstrom": 0.035, "structure_from_learned_potential": {"lattice_angstrom": [[12.235, 0.0, 0.0], [0.0, 12.235, 0.0], [0.0, 0.0, 12.235]], "sites_fractional": [["O", 0.3129, 0.5587, 0.1776], ["B", 0.8346, 0.794, 0.2885], ["O", 0.4944, 0.1155, 0.1885], ["O", 0.1848, 0.7651, 0.8657], ["B", 0.0137, 0.8519, 0.5324], ["O", 0.7512, 0.7819, 0.6849], ["B", 0.5029, 0.5575, 0.9587], ["B", 0.7589, 0.2056, 0.6746], ["B", 0.3086, 0.196, 0.9757], ["O", 0.3802, 0.5828, 0.5382], ["B", 0.2565, 0.5598, 0.0812], ["N", 0.0783, 0.9465, 0.52], ["N", 0.4627, 0.5239, 0.8696], ["O", 0.0667, 0.7556, 0.4851], ["B", 0.9663, 0.5788, 0.9515], ["O", 0.7203, 0.3283, 0.4043], ["B", 0.2006, 0.8761, 0.8953], ["B", 0.9773, 0.7089, 0.7947], ["B", 0.0071, 0.3186, 0.2125], ["O", 0.8722, 0.8521, 0.3801], ["B", 0.1423, 0.9603, 0.4179], ["O", 0.3097, 0.4007, 0.2981], ["B", 0.2425, 0.1423, 0.3924], ["O", 0.5219, 0.0646, 0.0047], ["B", 0.5033, 0.4602, 0.3794], ["N", 0.8573, 0.416, 0.5164], ["O", 0.4019, 0.9079, 0.1062], ["O", 0.2478, 0.7155, 0.5268], ["B", 0.9664, 0.3776, 0.0147], ["O", 0.3664, 0.7872, 0.3048], ["N", 0.091, 0.6021, 0.3574], ["N", 0.0167, 0.2017, 0.2565], ["B", 0.0639, 0.5052, 0.3113], ["O", 0.4994, 0.7076, 0.1916], ["O", 0.6379, 0.2156, 0.2747], ["B", 0.4884, 0.8884, 0.0371], ["O", 0.2283, 0.6577, 0.0365], ["B", 0.6744, 0.2019, 0.8005], ["B", 0.8932, 0.3138, 0.5605], ["O", 0.1785, 0.9653, 0.8365], ["B", 0.2163, 0.7471, 0.9751], ["B", 0.0771, 0.3738, 0.6154], ["N", 0.676, 0.1276, 0.7085], ["B", 0.299, 0.0731, 0.5657], ["B", 0.0937, 0.0388, 0.5947], ["B", 0.3462, 0.6827, 0.5695], ["O", 0.3202, 0.1289, 0.4703], ["O", 0.9204, 0.8017, 0.7726], ["O", 0.6173, 0.1862, 0.8938], ["N", 0.2142, 0.2294, 0.3195], ["N", 0.038, 0.4111, 0.2705], ["B", 0.8306, 0.8333, 0.4818], ["O", 0.2536, 0.292, 0.9588], ["O", 0.5328, 0.8179, 0.7592], ["O", 0.018, 0.6513, 0.71], ["B", 0.1148, 0.1648, 0.3084], ["N", 0.9039, 0.8414, 0.5741], ["B", 0.5665, 0.6304, 0.1532], ["B", 0.4686, 0.5206, 0.5689], ["B", 0.0381, 0.2248, 0.9031], ["B", 0.1818, 0.0712, 0.8799], ["B", 0.7307, 0.5957, 0.2835], ["O", 0.692, 0.9899, 0.1996], ["B", 0.0275, 0.6497, 0.4355], ["O", 0.9849, 0.3153, 0.918], ["O", 0.574, 0.9848, 0.6151], ["O", 0.5468, 0.5859, 0.0505], ["O", 0.5494, 0.378, 0.3202], ["O", 0.1779, 0.3593, 0.6623], ["O", 0.5585, 0.0653, 0.3627], ["O", 0.4394, 0.5338, 0.3224], ["O", 0.5247, 0.4667, 0.4889], ["B", 0.2485, 0.3194, 0.2542], ["B", 0.4718, 0.1297, 0.0813], ["O", 0.2228, 0.3158, 0.1454], ["N", 0.9227, 0.6069, 0.4767], ["N", 0.7591, 0.5239, 0.3758], ["B", 0.2318, 0.4442, 0.7127], ["O", 0.2401, 0.8975, 0.2019], ["B", 0.5248, 0.959, 0.3697], ["O", 0.7243, 0.8021, 0.4937], ["O", 0.9771, 0.6723, 0.9028], ["O", 0.1965, 0.0772, 0.6122], ["N", 0.9538, 0.49, 0.0033], ["N", 0.2331, 0.8599, 0.0081], ["O", 0.2295, 0.4692, 0.023], ["O", 0.3364, 0.4323, 0.7436], ["N", 0.0314, 0.4845, 0.6046], ["O", 0.3925, 0.2004, 0.0502], ["O", 0.3955, 0.7479, 0.6446], ["B", 0.839, 0.6089, 0.396], ["N", 0.812, 0.6808, 0.3044], ["B", 0.7728, 0.4225, 0.4313], ["N", 0.2049, 0.8648, 0.3904], ["B", 0.2758, 0.8514, 0.2962], ["B", 0.8014, 0.9634, 0.1968], ["B", 0.6854, 0.7722, 0.5944], ["O", 0.0033, 0.0852, 0.6407], ["N", 0.5426, 0.8821, 0.2804], ["O", 0.6534, 0.5859, 0.2063], ["B", 0.9594, 0.1828, 0.615], ["O", 0.5899, 0.8771, 0.0837], ["O", 0.4982, 0.5097, 0.6754], ["O", 0.1761, 0.5412, 0.7303], ["O", 0.3831, 0.0193, 0.6144], ["N", 0.8434, 0.2111, 0.5965], ["B", 0.5661, 0.0856, 0.9048], ["B", 0.5036, 0.7624, 0.6697], ["B", 0.935, 0.5037, 0.5355], ["O", 0.4713, 0.8621, 0.9308], ["B", 0.1854, 0.777, 0.4655], ["O", 0.5824, 0.73, 0.5972], ["B", 0.0769, 0.56, 0.6824], ["B", 0.4309, 0.4908, 0.7649], ["B", 0.3518, 0.4976, 0.2627], ["N", 0.0894, 0.1369, 0.8828], ["N", 0.0072, 0.2869, 0.5838], ["N", 0.5612, 0.0055, 0.8178], ["B", 0.4762, 0.981, 0.5628], ["B", 0.2919, 0.8921, 0.1025], ["B", 0.6052, 0.037, 0.7101], ["N", 0.1513, 0.0672, 0.3701], ["B", 0.5196, 0.8955, 0.8365], ["N", 0.8822, 0.042, 0.2014], ["B", 0.2382, 0.361, 0.0453], ["B", 0.9436, 0.121, 0.2256], ["B", 0.4689, 0.791, 0.2598], ["O", 0.2831, 0.1011, 0.9236], ["B", 0.5672, 0.1304, 0.2719], ["B", 0.86, 0.8099, 0.6783], ["O", 0.7466, 0.2808, 0.7647], ["B", 0.6097, 0.9146, 0.1877], ["B", 0.6355, 0.3084, 0.3352], ["O", 0.4705, 0.9294, 0.4632], ["O", 0.966, 0.3164, 0.1075], ["O", 0.8204, 0.8496, 0.1945]]}, "structure_after_r2scan": {"lattice_angstrom": [[12.316, 0.178, -0.564], [0.178, 12.251, 0.122], [-0.564, 0.122, 12.059]], "sites_fractional": [["O", 0.2936, 0.5609, 0.1876], ["B", 0.8287, 0.7844, 0.2764], ["O", 0.5001, 0.1298, 0.1779], ["O", 0.1319, 0.7702, 0.8682], ["B", 0.0254, 0.8449, 0.5248], ["O", 0.7794, 0.7926, 0.6855], ["B", 0.4966, 0.5718, 0.9675], ["B", 0.7624, 0.2056, 0.6843], ["B", 0.2855, 0.2001, 0.964], ["O", 0.4023, 0.5795, 0.5349], ["B", 0.2366, 0.561, 0.0864], ["N", 0.089, 0.9383, 0.5134], ["N", 0.4833, 0.5268, 0.8744], ["O", 0.0757, 0.7477, 0.4781], ["B", 0.9554, 0.5848, 0.9507], ["O", 0.7357, 0.3247, 0.4109], ["B", 0.1655, 0.882, 0.893], ["B", 0.0205, 0.7258, 0.8082], ["B", 0.9932, 0.3112, 0.2062], ["O", 0.8702, 0.841, 0.3696], ["B", 0.146, 0.9525, 0.412], ["O", 0.3046, 0.3908, 0.2952], ["B", 0.2404, 0.1417, 0.3943], ["O", 0.5178, 0.075, 0.9945], ["B", 0.5107, 0.447, 0.3836], ["N", 0.864, 0.42, 0.5348], ["O", 0.3927, 0.9208, 0.0892], ["O", 0.2618, 0.7075, 0.5189], ["B", 0.9448, 0.3864, 0.0118], ["O", 0.3686, 0.7877, 0.3071], ["N", 0.0874, 0.5876, 0.3582], ["N", 0.0084, 0.192, 0.2452], ["B", 0.0588, 0.4919, 0.3108], ["O", 0.5218, 0.7077, 0.2343], ["O", 0.6526, 0.2113, 0.2771], ["B", 0.48, 0.8939, 0.0298], ["O", 0.1893, 0.6576, 0.0428], ["B", 0.6691, 0.2048, 0.7965], ["B", 0.8998, 0.3189, 0.5892], ["O", 0.1389, 0.9716, 0.8339], ["B", 0.183, 0.7476, 0.9813], ["B", 0.088, 0.3714, 0.6389], ["N", 0.6936, 0.1189, 0.7198], ["B", 0.3012, 0.0727, 0.5747], ["B", 0.0991, 0.032, 0.5872], ["B", 0.3655, 0.6786, 0.5628], ["O", 0.3152, 0.1383, 0.4835], ["O", 0.9598, 0.8191, 0.7672], ["O", 0.6049, 0.1946, 0.8809], ["N", 0.2077, 0.2231, 0.3104], ["N", 0.0342, 0.3986, 0.2673], ["B", 0.8388, 0.826, 0.4741], ["O", 0.2296, 0.2983, 0.9475], ["O", 0.5507, 0.8178, 0.764], ["O", 0.0421, 0.6526, 0.7238], ["B", 0.1125, 0.1559, 0.2974], ["N", 0.92, 0.8368, 0.5655], ["B", 0.5583, 0.6345, 0.1648], ["B", 0.4885, 0.5114, 0.5726], ["B", 0.0118, 0.2382, 0.8936], ["B", 0.1473, 0.0797, 0.8721], ["B", 0.7302, 0.5857, 0.2759], ["O", 0.6875, 0.9852, 0.2111], ["B", 0.0316, 0.6399, 0.4348], ["O", 0.9634, 0.3302, 0.9116], ["O", 0.5826, 0.9876, 0.6146], ["O", 0.4997, 0.6219, 0.0624], ["O", 0.5555, 0.3667, 0.3246], ["O", 0.1935, 0.354, 0.6849], ["O", 0.5559, 0.0769, 0.363], ["O", 0.4382, 0.5186, 0.324], ["O", 0.5396, 0.4535, 0.4954], ["B", 0.2365, 0.3155, 0.248], ["B", 0.4673, 0.1377, 0.0686], ["O", 0.2046, 0.3164, 0.1354], ["N", 0.9308, 0.6035, 0.4782], ["N", 0.7627, 0.52, 0.3766], ["B", 0.2542, 0.4399, 0.7247], ["O", 0.243, 0.9036, 0.1927], ["B", 0.5186, 0.9738, 0.3699], ["O", 0.7343, 0.7985, 0.4898], ["O", 0.9724, 0.6761, 0.9035], ["O", 0.2013, 0.0692, 0.6157], ["N", 0.9379, 0.4987, 0.008], ["N", 0.2212, 0.855, 0.9997], ["O", 0.2268, 0.4741, 0.0185], ["O", 0.3632, 0.4251, 0.7441], ["N", 0.0442, 0.4838, 0.6221], ["O", 0.3786, 0.202, 0.0344], ["O", 0.4186, 0.7465, 0.6356], ["B", 0.8418, 0.6043, 0.3943], ["N", 0.8086, 0.6717, 0.2944], ["B", 0.781, 0.4214, 0.4405], ["N", 0.2012, 0.8552, 0.3779], ["B", 0.2752, 0.8507, 0.2912], ["B", 0.7934, 0.9571, 0.1901], ["B", 0.7062, 0.7769, 0.5956], ["O", 0.0081, 0.0767, 0.6255], ["N", 0.5323, 0.8959, 0.2841], ["O", 0.6495, 0.5717, 0.1928], ["B", 0.9682, 0.1799, 0.6293], ["O", 0.5785, 0.8766, 0.0904], ["O", 0.5205, 0.4992, 0.6827], ["O", 0.2034, 0.5396, 0.7405], ["O", 0.3908, 0.0161, 0.6226], ["N", 0.852, 0.2169, 0.6216], ["B", 0.5635, 0.0921, 0.8976], ["B", 0.5262, 0.764, 0.6695], ["B", 0.9444, 0.5046, 0.5487], ["O", 0.4671, 0.8723, 0.9201], ["B", 0.1898, 0.7665, 0.4552], ["O", 0.6047, 0.7354, 0.602], ["B", 0.0972, 0.5618, 0.6964], ["B", 0.4547, 0.4857, 0.7688], ["B", 0.344, 0.4891, 0.2665], ["N", 0.0551, 0.1473, 0.8672], ["N", 0.0144, 0.2864, 0.6136], ["N", 0.5689, 0.0067, 0.8175], ["B", 0.4789, 0.9865, 0.5651], ["B", 0.2875, 0.8965, 0.0931], ["B", 0.6183, 0.0341, 0.7144], ["N", 0.1566, 0.061, 0.3661], ["B", 0.527, 0.8985, 0.8341], ["N", 0.8727, 0.0348, 0.1841], ["B", 0.2233, 0.3646, 0.037], ["B", 0.9339, 0.113, 0.2119], ["B", 0.4714, 0.7966, 0.2742], ["O", 0.2511, 0.105, 0.9173], ["B", 0.5731, 0.1366, 0.2691], ["B", 0.8879, 0.817, 0.6757], ["O", 0.7265, 0.2893, 0.7558], ["B", 0.6009, 0.918, 0.1953], ["B", 0.6485, 0.3023, 0.3393], ["O", 0.4626, 0.9473, 0.4598], ["O", 0.9388, 0.3169, 0.1009], ["O", 0.8113, 0.8438, 0.1804]]}, "run_times": ["r²SCAN and HSE06 on the channel's crystal in our DFT code (8 atoms): 8 s on 16 vCPUs (Intel Xeon).", "melt, quench and vibrations of the glass with PET-MAD, 6 runs (136 atoms): 3,403 to 3,578 s each on 4 vCPUs (AMD EPYC).", "r²SCAN relaxation of the glass in our DFT code, 6 runs (136 atoms): 225 to 454 s each on 16 vCPUs (AMD EPYC).", "levels of the glass in our DFT code, once with HSE06 and twice with dielectric-dependent PBE0, 6 runs (136 atoms): 219 to 426 s each on 16 vCPUs (AMD EPYC, Intel Xeon).", "melt and quench of the insulator on the channel with PET-MAD, 10 runs (312 atoms): 802 to 2,754 s each on 16 vCPUs (AMD EPYC, Intel Xeon).", "r²SCAN relaxation of the stack in our DFT code, 10 runs (408 atoms): 180 to 572 s each on 16 vCPUs (Intel Xeon)."]}